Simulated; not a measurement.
{"formula": "ZnTe", "space_group": "F-43m", "property": "piezoelectric response", "method": {"name": "r²SCAN+rVV10, from the Berry phases and stresses of strained cells, the Born charges and the vibrations at Γ, at 0 K, with the response to a field in r²SCAN", "program": "dft", "known_error": "In our tests of r²SCAN on three crystals like wurtzite, d₃₃ was 2 to 20% from the measured one, and a soft crystal's coefficients, or those whose electrons' and atoms' parts largely cancel, can be much further off."}, "notes": ["The coefficients are the independent ones of one domain, in Voigt's notation, with x along a and y in the plane of a and b. e is for a held strain, and d for a free crystal.", "The values leave out spin–orbit coupling.", "The remaining notes are on the crystal's structure and ground state.", "The gap in r²SCAN+rVV10 is typically 20 to 30% too narrow, by our tests.", "With spin–orbit coupling a gap in r²SCAN+rVV10 is usually too narrow, so it needn't be nearer the real one than the gap without."], "caution": "Some of these results are doubtful; see the notes after them.", "structure": {"cell": {"a": 6.082}, "sites": [["Zn", "4a", 0, 0, 0], ["Te", "4c", 0.25, 0.25, 0.25]], "relaxed_in": "r²SCAN+rVV10", "starting_structure": "a measured one from the Crystallography Open Database"}, "values": {"largest_longitudinal_e_C_per_m2": 0.06, "largest_longitudinal_d_pC_per_N": 0.9, "largest_shear_d_pC_per_N": 1.6, "size_of_hydrostatic_d_pC_per_N": 0.0, "largest_longitudinal_g_mV_m_per_N": 10.4, "largest_thickness_coupling_k2_percent": 0.0, "largest_shear_thickness_coupling_k2_percent": 0.1, "largest_clamped_film_e31f_C_per_m2": 0.06, "largest_harvesting_figure_GPa": 0.0, "e_C_per_m2": {"e14": -0.06}, "d_pC_per_N": {"d14": -1.6}, "elastic_constants_GPa": {"C11": 73.8, "C12": 41.6, "C44": 34.0}}, "measured": ["Measured: C11 71.3 GPa (300 K).", "Measured: C11 72.2 GPa (cubic).", "Measured: C12 40.7 GPa (cubic).", "Measured: C12 40.9 GPa (cubic).", "Measured: C44 31.2 GPa (cubic).", "Measured: C44 31.3 GPa (298 K).", "Measured: C44 31.3 GPa (B3, single crystal, 295 K).", "Measured: piezoelectric coefficient d14 0.9 pC/N (single crystal).", "Measured: piezoelectric coefficient d14 0.91 pC/N (sphalerite, single crystal).", "Measured: piezoelectric coefficient e14 0.028 C/m² (zincblende).", "Measured: piezoelectric coefficient e14 0.027 C/m² (cubic, magnitude only)."], "ground_state": {"method": "r²SCAN+rVV10", "program": "dft", "energy_above_hull_meV_per_atom": 0, "magnetic_order": "none"}, "notes_on_the_results": {"notes": ["The longitudinal e is largest in size along [111], at −0.06 C/m². Of that, −0.75 comes from the electrons with the atoms held, and +0.69 from the atoms' shifts, which follow the vibration at 181 cm⁻¹ (66% Zn and 34% Te, by kinetic energy).", "A plate's most nearly longitudinal thickness vibration has a coupling k² of under 0.1%, however the plate is cut. A shear thickness vibration's k² is up to 0.1%, with the normal along [110].", "In a film that its substrate holds in the plane, the transverse coefficient e₃₁,f, which is the charge on its faces for a stretch in the plane, is up to 0.06 C/m² in size, with the film's normal along [001]. The harvesting figure e₃₁,f²/ε is under 0.1 GPa.", "In size, the largest longitudinal d is 0.9 pC/N, along [111]. The largest voltage coefficient g of a plate with electrodes on its faces, which is d over the free crystal's permittivity, both along its normal, is 10.4 mV m/N, along [111]. The largest shear coefficient of any cut is 1.6 pC/N in size, with the field along [001], and the shear in the plane normal to the field. The crystal isn't polar, so an equal pressure on all sides gives no polarisation.", "No total e here reaches 0.1 C/m², and two programs' values can differ by 0.02 C/m², so e and the figures that follow from it are rough."]}, "run_times": {"this_property": ["r²SCAN+rVV10 finite-difference Γ-point phonons with their ground state (2 atoms, 7×7×7 k-mesh): 22 s on 4 vCPUs (Intel Xeon).", "r²SCAN DFPT permittivity and Born charges with their ground state (2 atoms, 7×7×7 k-mesh, 8×8×8 k-mesh for the field's response in a reduced basis): 26 s on 4 vCPUs (Intel Xeon).", "r²SCAN+rVV10 single point with Berry-phase polarisation, 3 runs (2 atoms, 8×8×8 k-mesh): 9 to 21 s each on 4 vCPUs (AMD EPYC), summing to 43 s.", "Together these used 6.1 vCPU-minutes."]}}